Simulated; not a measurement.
{"formula": "Ag3PdF6", "space_group": "Fmmm", "property": "band gap", "method": {"name": "HSE06, without phonons or spin–orbit coupling", "program": "dft", "known_error": "In our one test on a magnet of a 4d or 5d metal HSE06's gap was about 2 eV wider than the measured one, and in 44 magnetic insulators of 3d metals it missed by 0.7 eV on average."}, "notes": ["Whether the gap is direct is judged in the zone of the magnetic cell, which is twice as large as the crystal's primitive cell and folds its bands.", "The remaining notes are on the crystal's structure and ground state.", "r²SCAN can choose the wrong magnetic order, or give one to a crystal that really has none."], "values": {"band_gap_eV": 1.76, "gap_type": "indirect", "least_direct_gap_eV": 1.84, "sizes_of_the_largest_moments_within_atomic_spheres_μB": {"Pd": 0.67}}, "structure": {"cell": {"a": 6.893, "b": 8.18, "c": 10.862}, "sites": [["Ag", "4a", 0, 0, 0], ["Ag", "8f", 0.25, 0.25, 0.25], ["Pd", "4b", 0, 0, 0.5], ["F", "8h", 0, 0.263, 0], ["F", "16n", 0.2181, 0, 0.3655]], "relaxed_in": "r²SCAN", "starting_structure": "a calculated one from the Alexandria database"}, "ground_state": {"method": "r²SCAN", "program": "dft", "energy_above_hull_meV_per_atom": 66, "band_gap_eV": 0.73, "magnetic_order": "antiferromagnetic"}, "notes_on_the_results": {"notes": ["The remaining notes are on the crystal's structure and ground state.", "Another structure of this formula, one from Alexandria in space group P2_1/c, lies 59 meV per atom below the crystal."]}, "run_times": {"this_property": ["HSE06 single point with band energies (20 atoms, 3×3×3 k-mesh, bands at 7 k-points, spin-polarised): 48 s on 16 vCPUs (AMD EPYC)."]}}